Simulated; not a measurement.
{"formula": "Tl2TiBrCl5", "space_group": "I4mm", "property": "Bader charges", "method": {"name": "r²SCAN+rVV10, with Bader's analysis of the density", "program": "our DFT code", "known_error": "In our tests on over 100 crystals, our DFT code's and VASP's mean charges of an element differed by 0.01 e in the median, and by about 0.3 e at most, in perchlorates, where our DFT code's match a calculation with all the electrons."}, "notes": ["A Bader charge is not an oxidation state: in a salt it's usually smaller, and in an alloy it also counts how the atoms share the space.", "Our own script averages the atoms' charges, and gives any maximum of the density on a bond between two like atoms of a non-metal or metalloid to those atoms.", "The values leave out spin–orbit coupling.", "The remaining notes are on the crystal's structure and ground state.", "The gap of a halide in r²SCAN+rVV10 is typically 25 to 35% too narrow, by our tests."], "structure": {"cell": {"a": 6.881, "c": 9.954}, "sites": [["Tl", "4b", 0, 0.5, 0], ["Ti", "2a", 0, 0, 0.2526], ["Br", "2a", 0, 0, 0.9982], ["Cl", "2a", 0, 0, 0.4877], ["Cl", "8c", 0.2399, 0.2399, 0.2478]], "relaxed_in": "r²SCAN+rVV10", "starting_structure": "a calculated one from the Alexandria database"}, "values": {"mean_charges_e": {"Tl": 0.8, "Ti": 2.08, "Br": -0.56, "Cl": -0.62}, "mean_basin_volumes_Å3": {"Tl": 29.4, "Ti": 8.2, "Br": 30.9, "Cl": 27.5}}, "ground_state": {"method": "r²SCAN+rVV10", "program": "our DFT code", "energy_above_hull_meV_per_atom": 2, "magnetic_order": "none"}, "run_times": {"this_property": ["Our DFT code, r²SCAN+rVV10 single point with Bader charges (9 atoms, 200 k-points): 41 s on 4 vCPUs (Intel Xeon)."]}}